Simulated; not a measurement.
{"series": "CHCHCCHCHC*, on the clean faces of conductors", "what_changes": "the face", "about": "These values are gathered from the members' own records, and the series may have further members that aren't given here. A pair of members is compared in the methods that have both. The methods disagree on it if two put it in opposite orders, each by more than any stated margin, and it's otherwise too close to tell if one is within that margin. Signs are counted likewise. A percentage is null where the mean size is within the margin. Agreement between methods doesn't show that they're right.", "quantities": [{"quantity": "the energy of 6 CH4(g) → CHCHCCHCHC* + 10 H2(g), in eV", "methods_and_checks": ["Plane-wave PAW DFT. rev-vdW-DF2 made the structures and vibrations, from starts that learned potentials proposed, and r²SCAN+rVV10, optB88-vdW and RPBE are single points on those structures. optB88-vdW is close kin to rev-vdW-DF2, so their agreement shows little, and RPBE has no dispersion, so it binds large fragments too weakly. A star marks what is adsorbed. Each fragment is alone in its cell on a clean face, where a film that grows is crowded and rough. Energies are electronic, with no zero-point energy unless they say so. Against 9 binding energies of H, O and small molecules on Ru, Rh and Ir, derived from measurements, the mean absolute error was 0.33 eV (29% of the mean size) in rev-vdW-DF2, 0.49 (43%) in r²SCAN+rVV10, 0.33 (29%) in optB88-vdW and 0.29 (25%) in RPBE. In rev-vdW-DF2, all of them were too strong. RPBE's error is mostly that of NH₃ and two alkanes, which it binds too weakly or not at all. In rev-vdW-DF2, 7 differences between them of over 0.2 eV (0.61 on average) were 25% off, and 100% had the right sign. So rev-vdW-DF2 missed our pass mark (0.2 eV and 25%, with differences under 50% off and 85% right in sign). Trends between faces are barely tested. No measured case had a halogen, a precursor or a large ligand, or was on Mo or a compound."], "members": [{"member": "C49-TiSi₂(021)", "note": "It moves an atom of the slab by 1.24 Å, so it doesn't simply lie on the face as that was cut.", "rev-vdW-DF2": 6.06, "r²SCAN+rVV10": 6.91, "optB88-vdW": 6.07, "RPBE": 8.26}, {"member": "Co(0001)", "note": "It changes the cell's moment by -4.6 μB in rev-vdW-DF2, but by -1.8 in r²SCAN+rVV10, so their magnetic states may differ.", "rev-vdW-DF2": 6.39, "r²SCAN+rVV10": 7.75, "optB88-vdW": 6.6, "RPBE": 8.91}, {"member": "Ni(111)", "rev-vdW-DF2": 6.58, "r²SCAN+rVV10": 7.44, "optB88-vdW": 6.71, "RPBE": 8.9}, {"member": "Pt(111)", "rev-vdW-DF2": 6.16, "r²SCAN+rVV10": 6.7, "optB88-vdW": 6.2, "RPBE": 8.18}, {"member": "Rh(100)", "rev-vdW-DF2": 5.09, "r²SCAN+rVV10": 5.6, "optB88-vdW": 5.28, "RPBE": 7.33}, {"member": "Ru(10-11)", "rev-vdW-DF2": 4.17, "r²SCAN+rVV10": 4.72, "optB88-vdW": 4.48, "RPBE": 6.48}, {"member": "W(110)", "rev-vdW-DF2": 3.71, "r²SCAN+rVV10": 4.11, "optB88-vdW": 3.96, "RPBE": 5.78}], "agreement": {"margin": 0.05, "all methods but RPBE": {"on_each_member's_sign": {"agree": 7, "disagree": 0}, "on_each_pair's_order": {"agree": 19, "disagree": 2}}, "all methods": {"on_each_member's_sign": {"agree": 7, "disagree": 0}, "on_each_pair's_order": {"agree": 19, "disagree": 2}}, "r²SCAN+rVV10 against rev-vdW-DF2": {"on_each_member's_sign": {"agree": 7, "disagree": 0}, "on_each_pair's_order": {"agree": 19, "disagree": 2}, "mean_difference": 0.724, "mean_absolute_difference_as_percent_of_the_mean_size": 13.3, "mean_absolute_difference_in_changes_between_members_as_percent_of_their_mean_size": 27.5}, "optB88-vdW against rev-vdW-DF2": {"on_each_member's_sign": {"agree": 7, "disagree": 0}, "on_each_pair's_order": {"agree": 21, "disagree": 0}, "mean_difference": 0.163, "mean_absolute_difference_as_percent_of_the_mean_size": 3.0, "mean_absolute_difference_in_changes_between_members_as_percent_of_their_mean_size": 9.9}, "RPBE against rev-vdW-DF2": {"on_each_member's_sign": {"agree": 7, "disagree": 0}, "on_each_pair's_order": {"agree": 19, "disagree": 1, "too_close_to_tell": 1}, "mean_difference": 2.24, "mean_absolute_difference_as_percent_of_the_mean_size": 41.1, "mean_absolute_difference_in_changes_between_members_as_percent_of_their_mean_size": 14.9}}}]}